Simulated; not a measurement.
{"formula": "NbPCl10", "space_group": "P-1", "property": "electric field gradients and quadrupole couplings", "method": {"name": "r²SCAN+rVV10", "program": "dft", "known_error": "In our tests on 74 crystals, 83 quadrupole couplings of various elements lay typically 10% from the measured ones, and within 25% four times in five, though small ones can be far off."}, "notes": ["The gradients are for atoms at rest. Vzz is the tensor's principal value of largest size. A coupling is the size of eQVzz/h, for the isotope's tabulated quadrupole moment Q (Stone, IAEA, INDC(NDS)-0833, 2021). A site's number counts its element's sites in the structure's order.", "The remaining notes are on the crystal's structure and ground state.", "In a crystal of molecules, the gap in r²SCAN+rVV10 was typically 35 to 45% narrower than by G₀W₀ in our tests."], "caution": "Some of these results are doubtful; see the notes after them.", "values": {"sites": {"Nb1": {"Vzz_1e21_V_per_m2": -1.49, "asymmetry": 0.78, "isotope": "93Nb", "quadrupole_coupling_size_MHz": 11.5, "highest_NQR_line_MHz": 1.82}, "Nb2": {"Vzz_1e21_V_per_m2": -1.96, "asymmetry": 1.0, "isotope": "93Nb", "quadrupole_coupling_size_MHz": 15.2, "highest_NQR_line_MHz": 2.32}, "P": {"Vzz_1e21_V_per_m2": 0.32, "asymmetry": 0.59}, "Cl1": {"Vzz_1e21_V_per_m2": 6.83, "asymmetry": 0.06, "Vzz_axis": "towards a neighbouring Nb", "isotope": "35Cl", "quadrupole_coupling_size_MHz": 13.5, "highest_NQR_line_MHz": 6.75}, "Cl2": {"Vzz_1e21_V_per_m2": 7.98, "asymmetry": 0.03, "Vzz_axis": "towards a neighbouring Nb", "isotope": "35Cl", "quadrupole_coupling_size_MHz": 15.8, "highest_NQR_line_MHz": 7.89}, "Cl3": {"Vzz_1e21_V_per_m2": 32.5, "asymmetry": 0.0, "Vzz_axis": "towards a neighbouring P", "isotope": "35Cl", "quadrupole_coupling_size_MHz": 64.2, "highest_NQR_line_MHz": 32.1}, "Cl4": {"Vzz_1e21_V_per_m2": 7.93, "asymmetry": 0.13, "Vzz_axis": "towards a neighbouring Nb", "isotope": "35Cl", "quadrupole_coupling_size_MHz": 15.7, "highest_NQR_line_MHz": 7.86}, "Cl5": {"Vzz_1e21_V_per_m2": 7.69, "asymmetry": 0.11, "Vzz_axis": "towards a neighbouring Nb", "isotope": "35Cl", "quadrupole_coupling_size_MHz": 15.2, "highest_NQR_line_MHz": 7.61}, "Cl6": {"Vzz_1e21_V_per_m2": 8.08, "asymmetry": 0.06, "Vzz_axis": "towards a neighbouring Nb", "isotope": "35Cl", "quadrupole_coupling_size_MHz": 16.0, "highest_NQR_line_MHz": 7.99}, "Cl7": {"Vzz_1e21_V_per_m2": 7.27, "asymmetry": 0.14, "Vzz_axis": "towards a neighbouring Nb", "isotope": "35Cl", "quadrupole_coupling_size_MHz": 14.4, "highest_NQR_line_MHz": 7.2}, "Cl8": {"Vzz_1e21_V_per_m2": 32.5, "asymmetry": 0.01, "Vzz_axis": "towards a neighbouring P", "isotope": "35Cl", "quadrupole_coupling_size_MHz": 64.1, "highest_NQR_line_MHz": 32.1}, "Cl9": {"Vzz_1e21_V_per_m2": 32.5, "asymmetry": 0.0, "Vzz_axis": "towards a neighbouring P", "isotope": "35Cl", "quadrupole_coupling_size_MHz": 64.2, "highest_NQR_line_MHz": 32.1}, "Cl10": {"Vzz_1e21_V_per_m2": 32.4, "asymmetry": 0.0, "Vzz_axis": "towards a neighbouring P", "isotope": "35Cl", "quadrupole_coupling_size_MHz": 63.9, "highest_NQR_line_MHz": 32.0}}}, "structure": {"cell": {"a": 6.773, "b": 7.131, "c": 13.283, "alpha": 89.93, "beta": 87.75, "gamma": 105.63}, "sites": [["Nb", "1a", 0, 0, 0], ["Nb", "1b", 0, 0, 0.5], ["P", "2i", 0.3729, 0.5909, 0.24], ["Cl", "2i", 0.0893, 0.0069, 0.3269], ["Cl", "2i", 0.1204, 0.2797, 0.8947], ["Cl", "2i", 0.1063, 0.5209, 0.3111], ["Cl", "2i", 0.1353, 0.8115, 0.8834], ["Cl", "2i", 0.2449, 0.3034, 0.5198], ["Cl", "2i", 0.2509, 0.8335, 0.5357], ["Cl", "2i", 0.3152, 0.0808, 0.0806], ["Cl", "2i", 0.336, 0.5846, 0.0954], ["Cl", "2i", 0.4729, 0.1509, 0.7203], ["Cl", "2i", 0.4764, 0.5954, 0.7233]], "relaxed_in": "r²SCAN+rVV10", "starting_structure": "a measured one from the Crystallography Open Database"}, "ground_state": {"method": "r²SCAN+rVV10", "program": "dft", "energy_above_hull_meV_per_atom": 0, "magnetic_order": "none"}, "notes_on_the_results": {"notes": ["By Löwdin's projections, Cl3's p orbital along the axis of Vzz holds 1.34 electrons, and the two across it 1.88 each on average; Cl8's p orbital along the axis of Vzz holds 1.34 electrons, and the two across it 1.88 each on average; Cl9's p orbital along the axis of Vzz holds 1.34 electrons, and the two across it 1.88 each on average. These counts move charge from anions to cations, so they compare only between sites with like neighbours, and to about 0.03 electron. In our tests such counts followed large changes of a gradient, but not always those of about 10%.", "Where the asymmetry is near 1, Vzz's sign and axis say little.", "The remaining notes are on the crystal's structure and ground state.", "Its volume ends 7% smaller than in the measured structure from which it began. The calculation leaves out thermal and zero-point expansion."]}, "run_times": {"this_property": ["r²SCAN+rVV10 single point with electric field gradients (24 atoms, 72 k-points): 22 s on 16 vCPUs (AMD EPYC).", "r²SCAN+rVV10 single point (24 atoms, 72 k-points): 31 s on 16 vCPUs (AMD EPYC).", "Together these used 14 vCPU-minutes."]}}